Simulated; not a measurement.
{"formula": "Sc6PdGa2", "space_group": "Immm", "property": "relaxed structure and formation energy", "method": {"name": "r²SCAN", "program": "dft", "known_error": "On alloys and other crystals with few anions or none in our tests, it missed measured formation enthalpies by 0.05 eV per atom and volumes by 1.5% on average. Its competing phases and elements may have used any of our builds. Put on one zero, their energies agreed within 0.13 meV per atom in nine of ten, but about one magnetic run in fifty ended in another state."}, "notes": ["A learned potential took the relaxation's first steps, and DFT finished it. No distortion of lower symmetry was looked for, except any that an order of spins or orbitals brings, so the crystal may be unstable against one.", "The hull is built from a list of measured and predicted phases of these elements, in the same method. Most of those were relaxed by a learned potential and then loosely by DFT, which in a few left the potential's cell as it was.", "In our tests the cohesive energies of 22 transition metals missed by 0.4 eV per atom on average, and a compound carries its elements' errors in proportion.", "The states at the Fermi level are averaged over about 0.1 eV.", "A label such as Sc1 counts that element's sites, in the structure's order.", "The formation energy is relative to hcp Sc (ferromagnetic in r²SCAN, unlike the real metal; the moments lower that metal by about 40 meV per Sc atom), fcc Pd (ferromagnetic in r²SCAN, unlike the real metal; the moments lower that metal by about 10 meV per Pd atom) and α-Ga.", "Our list of phases has no other structure of this formula, so none was compared."], "caution": "Some of these results are doubtful; see the notes after them.", "values": {"formation_energy_eV_per_atom": -0.529, "energy_above_hull_meV_per_atom": 54, "cohesive_energy_eV_per_atom": 4.3, "band_gap_eV": 0.0, "states_at_fermi_level_per_eV_per_atom": 0.59, "unenhanced_sommerfeld_coefficient_mJ_per_K2_per_mol_of_atoms": 1.4, "density_g_per_cm3": 4.54, "volume_Å3_per_atom": 20.95, "magnetic_order": "ferromagnetic", "kind_of_order_is_decided_in_this_method": true, "net_moment_μB_per_formula_unit": 0.46, "dimensions_of_bonding": 3, "is_polar": false, "nearest_neighbours_Å": {"Ga–Ga": 2.42, "Sc–Ga": 2.67, "Sc–Pd": 2.86}, "neighbours": {"Sc1": "3 Ga (1 at 2.67 and 2 at 2.85 Å), 1 Pd at 3.11 Å and 9 Sc at 3.20 to 3.49 Å", "Sc2": "2 Ga at 2.79 and 2.92 Å, 2 Pd at 2.86 and 2.97 Å and 9 Sc at 3.20 to 3.45 Å", "Sc3": "3 Ga (1 at 2.83 and 2 at 2.88 Å), 2 Pd at 2.90 and 3.51 Å and 9 Sc at 3.15 to 3.49 Å", "Pd1": "8 Sc (4 at 2.90 and 4 at 2.97 Å) and 2 Ga at 3.03 Å", "Pd2": "12 Sc (4 at 2.86, 4 at 3.11 and 4 at 3.51 Å) [distorted icosahedron]", "Ga1": "1 Ga at 2.74 Å, 8 Sc (2 at 2.79, 2 at 2.83 and 4 at 2.85 Å) and 1 Pd at 3.03 Å", "Ga2": "1 Ga at 2.42 Å and 8 Sc (2 at 2.67, 4 at 2.88 and 2 at 2.92 Å)"}, "lowest_mixture_of_other_formulas": [{"formula": "Sc2Ga", "space_group": "P6_3/mmc", "share_of_atoms": 0.667, "formation_energy_eV_per_atom": -0.543, "structure_is_by_analogy": true}, {"formula": "Sc2Pd", "space_group": "Fd-3m", "share_of_atoms": 0.333, "formation_energy_eV_per_atom": -0.662, "structure_is_from": "the Materials Project"}], "energy_above_that_mixture_meV_per_atom": 54}, "structure": {"cell": {"a": 8.794, "b": 9.023, "c": 9.504}, "sites": [["Sc", "8l", 0, 0.2919, 0.3268], ["Sc", "8m", 0.1921, 0, 0.257], ["Sc", "8n", 0.1792, 0.2691, 0], ["Pd", "2a", 0, 0, 0], ["Pd", "2c", 0.5, 0.5, 0], ["Ga", "4e", 0.3443, 0, 0], ["Ga", "4j", 0.5, 0, 0.3728]], "relaxed_in": "r²SCAN", "before_relaxation": {"source": "a calculated one from the Alexandria database", "space_group": "Immm", "cell": {"a": 8.822, "b": 9.073, "c": 9.476}, "sites": [["Sc", "8l", 0, 0.2884, 0.327], ["Sc", "8m", 0.192, 0, 0.2575], ["Sc", "8n", 0.1796, 0.2697, 0], ["Pd", "2a", 0, 0, 0], ["Pd", "2c", 0.5, 0.5, 0], ["Ga", "4e", 0.3457, 0, 0], ["Ga", "4j", 0.5, 0, 0.3704]]}}, "notes_on_the_results": {"notes": ["DFT often gives a metal weak moments that the real one lacks, so this one's may not be real."]}, "run_times": {"relaxation_and_ground_state": ["The learned potential PET-MAD, first guess at the structure, which DFT may not use (18 atoms): 11 s on 4 vCPUs (AMD EPYC).", "r²SCAN single point, 2 runs (18 atoms): 35 s (5×5×5 k-mesh, light settings) and 50 s (3×3×3 k-mesh, spin-polarised) on 4 vCPUs (Intel Xeon).", "r²SCAN single point, 11 runs: from 15 s (18 atoms, 5×5×5 k-mesh, spin-polarised, light settings) to 2.1 min (36 atoms, 64 k-points, spin-polarised, light settings) on 16 vCPUs (Intel Xeon), summing to 8.1 min.", "r²SCAN relaxation, 3 runs (18 atoms): from 21 s (96 k-points, 4 steps) to 45 s (96 k-points, spin-polarised, 5 steps) on 16 vCPUs (Intel Xeon), summing to 95 s.", "r²SCAN single point with band energies (18 atoms, 256 k-points, bands at 102 k-points, spin-polarised): 2.1 min on 16 vCPUs (Intel Xeon).", "Together these used 3.2 vCPU-hours."]}}